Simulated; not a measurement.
{"formula": "SnO2", "space_group": "P4_2/mnm", "property": "point defect", "of": {"defect": "B on Sn's site"}, "method": {"name": "HSE06 supercell at one k-point, with the atoms relaxed from where r²SCAN left them after a search in PBEsol, and corrected for its size, with r²SCAN's changes of energy in a larger supercell of 144 atoms", "program": "VASP 6.6.1, with our DFT code for the band gap and the permittivities, and pydefect 0.10.1 for the correction", "known_error": "This sort of defect wasn't checked systematically, but donors' levels deeper than 0.1 eV were 0.3 eV from measured ones on average, and anion vacancies' 0.5 eV; it binds localised holes less deeply than our study in r²SCAN, by up to 2 eV in the widest gaps; those tests had no larger supercell and no relaxation in the hybrid. This method failed a later check on impurities of many sorts, though it would have passed without the cases in Ge. It missed 11 of 52 measured levels, and we allowed at most a fifth. With each missed one put at a band edge, it was off by 17% of the gap on average, and a guess of mid-gap by 24%. That leaves out 54 more, which it hadn't settled or hadn't been run for. Of the 33 in hosts other than Ge it missed 2, and was off by 9%, against that guess's 24%."}, "notes": ["Charges from +3 to −1 were calculated, in a supercell of 72 atoms whose images lie 9.5 Å apart. There, at one mean-value k-point, away from Γ, VASP relaxed 24 defect structures with PBEsol, and then, with r²SCAN, the best at each charge that the defect held. A relaxation stops, often at its first step in the second functional, once it is predicted to gain under 4 meV more in the first or 8 meV in the second, and that gain is counted. One that runs out of steps may have up to 50 meV left. The size correction (after Kumagai and Oba) uses a static permittivity of 9.6 to 11.9 by axis.", "This B has no valence electron left to give once the defect's charge is −1, so at +3 the further holes are on the host's atoms. Only the nearest neighbours are listed, so longer bonds may be left out.", "The remaining notes are on the crystal's structure and ground state.", "The gap of an oxide of Zn, Cd, In or tetravalent Sn in r²SCAN is often half the real one."], "caution": "Some of these results are doubtful; see the notes after them.", "structure": {"cell": {"a": 4.76, "c": 3.201}, "sites": [["Sn", "2a", 0, 0, 0], ["O", "4f", 0.3059, 0.3059, 0]], "relaxed_in": "r²SCAN", "starting_structure": "a measured one from the Crystallography Open Database"}, "values": {"host_band_gap_eV": 2.84, "stable_charges": [3, 2, 0, -1], "transition_levels": [{"charges": "+3/+2", "above_valence_band_eV": 0.63, "below_conduction_band_eV": 2.21}, {"charges": "+2/0", "above_valence_band_eV": 1.17, "below_conduction_band_eV": 1.67}, {"charges": "0/-1", "above_valence_band_eV": 1.44, "below_conduction_band_eV": 1.4}], "capture_of_a_carrier": {"charge_before": 0, "captures": "electron", "zero_phonon_line_eV": 1.4, "relaxation_energy_eV": 1.18, "mean_phonon_energy_meV": 61, "huang_rhys_factor": 19.2, "classical_barrier_to_nonradiative_capture_eV": 0.01, "emission_peak_if_radiative_eV": null, "emission_width_at_300_K_eV": null}}, "ground_state": {"method": "r²SCAN", "program": "our DFT code", "energy_above_hull_meV_per_atom": 0, "magnetic_order": "none"}, "notes_on_the_results": {"notes": ["VASP then relaxed the perfect cell and six of the defect's structures in HSE06, on the same lattice. The perfect cell's atoms hardly moved. The valence-band top is the perfect cell's highest level, moved by r²SCAN's step from its k-point to the true top, and the gap of 2.8 eV is HSE06's by our DFT code. These values leave out spin–orbit coupling, which hardly changes the ground state's gap.", "With r²SCAN, VASP also relaxed the states that are stable or nearly so in a larger supercell, of 144 atoms whose images lie 13.5 Å apart, and corrected them likewise. That changed their energies by +0.15 eV at +3, +0.03 eV at +2, +0.06 eV at +1, −0.09 eV at 0 and −0.06 eV at −1. HSE06 wasn't run in that cell, and its energies at those charges are given the same changes. A still larger cell might move a level by up to as much again, either way.", "As the Fermi level rises through the gap, the defect's charge goes from +3 to +2, then 0, then −1. (+3/+2) lies 0.63 eV above the valence-band top and 2.21 eV below the conduction-band bottom. (+2/0) lies 1.17 eV above the valence-band top and 1.67 eV below the conduction-band bottom. It takes more than one electron at once (negative U), and there the charge +1 lies 0.76 eV higher. (0/−1) lies 1.44 eV above the valence-band top and 1.40 eV below the conduction-band bottom.", "Counting from the valence-band top, the study from r²SCAN's energies, in the same gap, has (+3/+2) at 0.41 eV; (+2/0) unsettled at 1.06 eV; (0/−1) at 1.58 eV. That study's energy at a charge of 0 isn't plain r²SCAN's, whose self-interaction tends to spread a carrier. The trapped hole's energy is taken from its orbital, as calculated in the same structure without that carrier.", "At a charge of −1, it has 3 O at 1.41 Å, where Sn had 6 O at 2.06 Å (of which 3 O are now 2.89 to 3.00 Å away), and lies 1.1 Å off the site. At a charge of 0, with one unpaired electron and 86% of the atoms' spin on one O, it has 3 O at 1.41 Å, where Sn had 6 O at 2.06 Å (of which 3 O are now 2.90 Å away), and lies 1.2 Å off the site. At a charge of +2, with one unpaired electron and 74% of the atoms' spin on two O, it has 4 O at 1.46 to 1.59 Å, where Sn had 6 O at 2.06 Å (of which 2 O are now 2.49 to 2.77 Å away), and lies 0.8 Å off the site, and one O atom has moved 1.6 Å towards the defect's site, and two O have formed a bond of 1.36 Å. At a charge of +3, it has 4 O at 1.42 to 1.76 Å, where Sn had 6 O at 2.06 Å (of which 2 O are now 2.59 to 2.64 Å away), and lies 0.9 Å off the site, and one O atom has moved 1.7 Å towards the defect's site, and two O have formed a bond of 1.38 Å.", "The defect's own relaxation in HSE06 gained 0.11 eV at +3, 0.05 eV at +2, 0.13 eV at +1, 0.05 eV at 0 and 0.03 eV at −1. With self-interaction taken out, the study in r²SCAN traps a hole 1.58 eV from the valence-band top, at a charge of 0. Methods can differ by half an eV or more on such a carrier, even on one structure.", "At a charge of 0 the defect can capture an electron from the conduction-band bottom, which frees 1.40 eV. The atoms then move, by 2.0 amu^½ Å in mass-weighted distance, and give 1.18 eV to phonons, so the emission peaks at 0.22 eV. Of that relaxation, 0.30 eV is the correction for the cell's size, mostly for the ions' polarisation beyond it. The motion and its forces are only those within the cell. By the forces that set off that motion, the phonons' mean energy is 61 meV, and so the Huang–Rhys factor is 19. That makes the band 0.63 eV wide at half its height in the cold, and 0.69 eV at 300 K. The two states' parabolas cross 0.01 eV up, which is the classical barrier to capture without light. Any error in HSE06's gap passes into these energies. Stiff modes rule the phonons' mean energy, so the Huang–Rhys factor is a lower bound. By these energies so much of what the capture frees goes to phonons that it would hardly give light, so its peak and width are only for information. In our one test, HSE06 put the emission of C in GaN 0.6 eV too low.", "HSE06 often makes so wide a gap too narrow, by a few tenths of an eV or, in the widest, by over 2 eV, so levels may lie further from one edge or both than is given, and one just inside the true gap may be missed.", "The functionals r²SCAN, HSE06 and DD-RSH-CAM agree that this defect can turn positive (a donor level) or negative (an acceptor level), and that it is stable at a charge of +3, +2, 0 and −1. A level counts here however deep it is, and needn't dope the crystal. Of the levels that can be compared, (+3/+2) differs most: r²SCAN, HSE06 and DD-RSH-CAM put it 14%, 22% and 38% of the way up their gaps, and differ by 24% of the gap. Levels that aren't settled in r²SCAN are left out of this comparison, and the functionals may differ more on those. These results aren't independent: each hybrid starts from r²SCAN's structures and spins and tries no other charge, and r²SCAN takes HSE06's band edges.", "Across a series of dopants on Sn's site in this crystal, r²SCAN, HSE06 and DD-RSH-CAM only partly agree on the trend of the levels that all three give as values. Among 12 dopants, 15 pairs of those levels have the same charges and lie at least 5% of the gap apart in some functional, and all three put 10 of these pairs in the same order. That leaves out any level that one of them doesn't settle, on which they may agree less. On whether a dopant can turn positive, negative, both or neither anywhere in the gap, they agree for 8 of the 12 whose stable charges all three give."]}, "run_times": {"this_property": ["Our DFT code, r²SCAN single point (6 atoms, 175 k-points): 2 s on 4 vCPUs (AMD EPYC).", "Our DFT code, HSE06 single point (6 atoms, 175 k-points): 9 s on 16 vCPUs (AMD EPYC).", "Our DFT code, r²SCAN single point with band energies (6 atoms, 250 k-points, bands at 4 k-points): 5 s on 4 vCPUs (AMD EPYC).", "Our DFT code, r²SCAN DFPT Γ-point phonons, permittivity and Born charges with their ground state (6 atoms, 192 k-points, further k-points of its own for the field's response): 4 s on one H100 GPU.", "pydefect, finite-size charge corrections, 46 runs: 2 to 5 s each on 4 vCPUs (AMD EPYC), summing to 2.3 min.", "Its runs, timed or not, include those on the perfect crystal, and the semilocal search for the defect's structures."]}}